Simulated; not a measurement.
{"formula": "Cu2Ga2Se3S", "space_group": "C2", "property": "self-trapping of a carrier as a small polaron", "of": {"carrier": "electron"}, "method": {"name": "r²SCAN supercell at one k-point, searched from several distortions in PBEsol, with the carrier's self-interaction avoided by taking its energy from an orbital of the distorted, neutral cell and its forces from a run with a twentieth of it, and corrected for the cell's size", "program": "VASP 6.6.1, with our DFT code for the permittivities, and pydefect 0.10.1 for the correction", "known_error": "In 34 cases in oxides and halides, of which only three were free holes, it agreed with measurement on whether a carrier traps itself."}, "notes": ["A starting distortion around a single atom was calculated for Ga and Cu, and for no other element.", "Only a few of the crystal's bonds and sites were distorted, so a trap elsewhere isn't ruled out.", "The remaining notes are on the crystal's structure and ground state.", "r²SCAN puts Cu's and Ag's filled d levels too high, so such a compound's gap is typically 0.6 to 1.1 eV too narrow, and can close."], "values": {"trapping_energy_eV": 0.0}, "structure": {"cell": {"a": 12.236, "b": 5.542, "c": 5.526, "beta": 116.53}, "sites": [["Cu", "4c", 0.1177, 0, 0.8518], ["Ga", "4c", 0.1232, 0.4804, 0.3787], ["Se", "2a", 0, 0.7396, 0], ["Se", "4c", 0.2502, 0.735, 0.7568], ["S", "2b", 0, 0.2409, 0.5]], "relaxed_in": "r²SCAN", "starting_structure": "a calculated one from the Open Quantum Materials Database"}, "ground_state": {"method": "r²SCAN", "program": "our DFT code", "energy_above_hull_meV_per_atom": 4, "magnetic_order": "none"}, "notes_on_the_results": {"notes": ["The supercell has 48 atoms, and its images lie 10.3 Å apart. In that cell, at one mean-value k-point, away from Γ, VASP relaxed three starting distortions with PBEsol, in which none bound the electron, and then the likeliest of them with r²SCAN. In r²SCAN, at that k-point, the undistorted cell's lowest empty orbital is 40% on Se, 31% on Ga, 16% on Cu and 14% on S, counting only what lies within spheres about the atoms, which would miss much of it if it is s-like.", "No self-trapped electron was found. Held on a single Ga (one with 1 S and 3 Se neighbours), it costs 0.95 eV more than a free electron at the conduction-band bottom, and is on the verge of spreading out. So the trapping energy is given as 0. A large polaron, wider than the cell, isn't ruled out."]}, "run_times": {"this_property": ["Our DFT code, r²SCAN single point (8 atoms, 60 k-points): 14 s on 4 vCPUs (AMD EPYC).", "Our DFT code, r²SCAN DFPT Γ-point phonons, permittivity and Born charges with their ground state (8 atoms, 245 k-points, further k-points of its own for the field's response): 2.4 min on 16 vCPUs (AMD EPYC).", "pydefect, finite-size charge corrections, 2 runs: 2 s each on 4 vCPUs (AMD EPYC)."]}}